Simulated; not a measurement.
{"formula": "NaBa4Bi3O12", "space_group": "Im-3m", "property": "Bader charges", "method": {"name": "r²SCAN, with Bader's analysis of the density", "program": "our DFT code", "known_error": "In our tests on over 100 crystals, our DFT code's and VASP's mean charges of an element differed by 0.01 e in the median, and by about 0.3 e at most, in perchlorates, where our DFT code's match a calculation with all the electrons."}, "notes": ["Sites are numbered by element in the order of the structure's list, and are given only where an element's atoms differ by 0.05 e or more.", "A Bader charge is not an oxidation state: in a salt it's usually smaller, and in an alloy it also counts how the atoms share the space.", "Our own script averages the atoms' charges, and gives any maximum of the density on a bond between two like atoms of a non-metal or metalloid to those atoms.", "The values leave out spin–orbit coupling.", "The remaining notes are on the crystal's structure and ground state.", "The gap in r²SCAN is typically 20 to 30% too narrow, by our tests."], "values": {"mean_charges_e": {"Na": 0.88, "Ba": 1.62, "Bi": 2.58, "O": -1.26}, "charges_of_unlike_sites_e": {"O1": -1.31, "O2": -1.2}, "mean_basin_volumes_Å3": {"Na": 7.3, "Ba": 23.8, "Bi": 12.0, "O": 14.6}}, "structure": {"cell": {"a": 8.559}, "sites": [["Na", "2a", 0, 0, 0], ["Ba", "8c", 0.25, 0.25, 0.25], ["Bi", "6b", 0, 0.5, 0.5], ["O", "12d", 0.25, 0, 0.5], ["O", "12e", 0.2663, 0, 0]], "relaxed_in": "r²SCAN", "starting_structure": "a calculated one from the Materials Project"}, "ground_state": {"method": "r²SCAN", "program": "our DFT code", "energy_above_hull_meV_per_atom": 0, "magnetic_order": "none"}, "run_times": {"this_property": ["Our DFT code, r²SCAN single point with Bader charges (20 atoms, 5×5×5 k-mesh): 16 s on 4 vCPUs (AMD EPYC)."]}}